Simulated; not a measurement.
{"formula": "Rb2KInF6", "space_group": "P2_1/c", "property": "infrared spectrum", "method": {"name": "r²SCAN, from the harmonic vibrations at Γ and the Born charges", "program": "dft", "known_error": "In our tests of r²SCAN on 200 measured infrared and Raman lines of 41 crystals, half of the frequencies were within 1.6% and nine in ten within 7%, soft ones worst, but no intensity was compared with a measurement."}, "notes": ["By symmetry, the optical modes are 12Ag + 12Bg, seen in Raman spectra alone; and 17Au + 16Bu, seen in infrared spectra alone.", "Only a few kinds of bond are examined in naming a mode's motion, so it may also stretch others.", "The lines are at their harmonic, transverse frequencies. Stability away from Γ wasn't calculated. Intensities are areas, averaged over directions and for a mole of the formula as it's written. A relative one has the largest as 100, and is null where symmetry forbids the line. Brackets give the direction of the field that is absorbed. Only the main shares of the kinetic energy are given.", "The remaining notes are on the crystal's structure and ground state.", "The gap of a halide in r²SCAN is typically 25 to 35% too narrow, by our tests."], "caution": "Some of these results are doubtful; see the notes after them.", "structure": {"cell": {"a": 6.389, "b": 6.48, "c": 11.075, "beta": 125.08}, "sites": [["Rb", "4e", 0.259, 0.0378, 0.75], ["K", "2a", 0, 0, 0], ["In", "2d", 0.5, 0, 0.5], ["F", "4e", 0.2035, 0.0247, 0.2772], ["F", "4e", 0.2754, 0.6875, 0.0354], ["F", "4e", 0.3599, 0.2404, 0.0432]], "relaxed_in": "r²SCAN", "starting_structure": "a measured one from the Crystallography Open Database"}, "values": {"infrared_active_lines": 33, "strongest_line_cm-1": 444, "its_intensity_km_per_mol": 233, "total_intensity_km_per_mol": 1572, "highest_polar_longitudinal_frequency_cm-1": 489, "lines": [{"frequency_cm-1": 44, "symmetry": "Au (∥ b)", "relative_intensity": 0, "raman_active": false, "kinetic_energy": "Rb 51%, F 23%, In 22%"}, {"frequency_cm-1": 48, "symmetry": "Ag", "relative_intensity": null, "raman_active": true, "kinetic_energy": "F 73%, Rb 27%", "motion": "turns InF₆ groups"}, {"frequency_cm-1": 53, "symmetry": "Bg", "relative_intensity": null, "raman_active": true, "kinetic_energy": "F 51%, Rb 49%"}, {"frequency_cm-1": 54, "symmetry": "Ag", "relative_intensity": null, "raman_active": true, "kinetic_energy": "Rb 73%, F 27%"}, {"frequency_cm-1": 56, "symmetry": "Bu (⊥ b)", "relative_intensity": 5, "raman_active": false, "kinetic_energy": "In 38%, F 35%, Rb 24%", "motion": "shifts InF₆ groups"}, {"frequency_cm-1": 62, "symmetry": "Au (∥ b)", "relative_intensity": 2, "raman_active": false, "kinetic_energy": "Rb 77%"}, {"frequency_cm-1": 66, "symmetry": "Ag", "relative_intensity": null, "raman_active": true, "kinetic_energy": "Rb 78%, F 22%"}, {"frequency_cm-1": 69, "symmetry": "Bg", "relative_intensity": null, "raman_active": true, "kinetic_energy": "Rb 55%, F 45%"}, {"frequency_cm-1": 70, "symmetry": "Bu (⊥ b)", "relative_intensity": 5, "raman_active": false, "kinetic_energy": "Rb 70%"}, {"frequency_cm-1": 73, "symmetry": "Bg", "relative_intensity": null, "raman_active": true, "kinetic_energy": "F 51%, Rb 49%"}, {"frequency_cm-1": 74, "symmetry": "Au (∥ b)", "relative_intensity": 0, "raman_active": false, "kinetic_energy": "Rb 34%, In 28%, F 23%"}, {"frequency_cm-1": 76, "symmetry": "Bg", "relative_intensity": null, "raman_active": true, "kinetic_energy": "F 74%, Rb 26%", "motion": "turns InF₆ groups"}, {"frequency_cm-1": 80, "symmetry": "Au (∥ b)", "relative_intensity": 4, "raman_active": false, "kinetic_energy": "In 38%, F 28%, Rb 22%", "motion": "shifts InF₆ groups"}, {"frequency_cm-1": 81, "symmetry": "Bu (⊥ b)", "relative_intensity": 21, "raman_active": false, "kinetic_energy": "Rb 50%, In 22%, F 20%"}, {"frequency_cm-1": 88, "symmetry": "Bg", "relative_intensity": null, "raman_active": true, "kinetic_energy": "Rb 88%"}, {"frequency_cm-1": 88, "symmetry": "Bu (⊥ b)", "relative_intensity": 21, "raman_active": false, "kinetic_energy": "Rb 52%, F 28%"}, {"frequency_cm-1": 93, "symmetry": "Ag", "relative_intensity": null, "raman_active": true, "kinetic_energy": "Rb 77%, F 23%"}, {"frequency_cm-1": 93, "symmetry": "Au (∥ b)", "relative_intensity": 17, "raman_active": false, "kinetic_energy": "Rb 59%, In 17%, F 17%"}, {"frequency_cm-1": 96, "symmetry": "Ag", "relative_intensity": null, "raman_active": true, "kinetic_energy": "F 71%, Rb 29%", "motion": "turns InF₆ groups"}, {"frequency_cm-1": 121, "symmetry": "Au (∥ b)", "relative_intensity": 2, "raman_active": false, "kinetic_energy": "F 87%", "motion": "bends InF₆ groups"}, {"frequency_cm-1": 122, "symmetry": "Ag", "relative_intensity": null, "raman_active": true, "kinetic_energy": "F 86%", "motion": "turns InF₆ groups"}, {"frequency_cm-1": 128, "symmetry": "Bg", "relative_intensity": null, "raman_active": true, "kinetic_energy": "F 71%, Rb 29%", "motion": "turns InF₆ groups"}, {"frequency_cm-1": 128, "symmetry": "Au (∥ b)", "relative_intensity": 9, "raman_active": false, "kinetic_energy": "F 52%, K 41%"}, {"frequency_cm-1": 129, "symmetry": "Bu (⊥ b)", "relative_intensity": 7, "raman_active": false, "kinetic_energy": "F 79%", "motion": "bends InF₆ groups"}, {"frequency_cm-1": 135, "symmetry": "Au (∥ b)", "relative_intensity": 0, "raman_active": false, "kinetic_energy": "F 91%", "motion": "bends InF₆ groups"}, {"frequency_cm-1": 136, "symmetry": "Bu (⊥ b)", "relative_intensity": 1, "raman_active": false, "kinetic_energy": "F 65%, K 21%", "motion": "bends InF₆ groups"}, {"frequency_cm-1": 144, "symmetry": "Bu (⊥ b)", "relative_intensity": 15, "raman_active": false, "kinetic_energy": "F 67%, K 24%", "motion": "bends InF₆ groups"}, {"frequency_cm-1": 159, "symmetry": "Bu (⊥ b)", "relative_intensity": 27, "raman_active": false, "kinetic_energy": "K 55%, F 35%"}, {"frequency_cm-1": 161, "symmetry": "Au (∥ b)", "relative_intensity": 0, "raman_active": false, "kinetic_energy": "K 59%, F 34%"}, {"frequency_cm-1": 166, "symmetry": "Bu (⊥ b)", "relative_intensity": 34, "raman_active": false, "kinetic_energy": "K 54%, F 36%"}, {"frequency_cm-1": 166, "symmetry": "Au (∥ b)", "relative_intensity": 12, "raman_active": false, "kinetic_energy": "K 59%, F 29%"}, {"frequency_cm-1": 176, "symmetry": "Au (∥ b)", "relative_intensity": 31, "raman_active": false, "kinetic_energy": "F 68%, K 30%", "motion": "bends InF₆ groups"}, {"frequency_cm-1": 185, "symmetry": "Bu (⊥ b)", "relative_intensity": 14, "raman_active": false, "kinetic_energy": "F 71%, K 29%", "motion": "bends InF₆ groups"}, {"frequency_cm-1": 188, "symmetry": "Ag", "relative_intensity": null, "raman_active": true, "kinetic_energy": "F 99%", "motion": "bends InF₆ groups"}, {"frequency_cm-1": 203, "symmetry": "Bg", "relative_intensity": null, "raman_active": true, "kinetic_energy": "F 98%", "motion": "bends InF₆ groups"}, {"frequency_cm-1": 204, "symmetry": "Au (∥ b)", "relative_intensity": 33, "raman_active": false, "kinetic_energy": "F 47%, In 36%, K 16%", "motion": "bends InF₆ groups"}, {"frequency_cm-1": 210, "symmetry": "Bg", "relative_intensity": null, "raman_active": true, "kinetic_energy": "F 99%", "motion": "bends InF₆ groups"}, {"frequency_cm-1": 211, "symmetry": "Bu (⊥ b)", "relative_intensity": 28, "raman_active": false, "kinetic_energy": "F 41%, In 33%, K 25%", "motion": "bends InF₆ groups"}, {"frequency_cm-1": 213, "symmetry": "Ag", "relative_intensity": null, "raman_active": true, "kinetic_energy": "F 100%", "motion": "bends InF₆ groups"}, {"frequency_cm-1": 214, "symmetry": "Ag", "relative_intensity": null, "raman_active": true, "kinetic_energy": "F 100%", "motion": "bends InF₆ groups"}, {"frequency_cm-1": 215, "symmetry": "Bu (⊥ b)", "relative_intensity": 49, "raman_active": false, "kinetic_energy": "F 54%, In 30%, K 16%", "motion": "bends InF₆ groups"}, {"frequency_cm-1": 219, "symmetry": "Bu (⊥ b)", "relative_intensity": 6, "raman_active": false, "kinetic_energy": "F 55%, In 29%", "motion": "bends InF₆ groups"}, {"frequency_cm-1": 226, "symmetry": "Au (∥ b)", "relative_intensity": 0, "raman_active": false, "kinetic_energy": "F 53%, In 26%, K 19%", "motion": "bends InF₆ groups"}, {"frequency_cm-1": 233, "symmetry": "Bg", "relative_intensity": null, "raman_active": true, "kinetic_energy": "F 100%", "motion": "bends InF₆ groups"}, {"frequency_cm-1": 262, "symmetry": "Au (∥ b)", "relative_intensity": 0, "raman_active": false, "kinetic_energy": "F 66%, K 17%, In 16%", "motion": "bends InF₆ groups"}, {"frequency_cm-1": 370, "symmetry": "Ag", "relative_intensity": null, "raman_active": true, "kinetic_energy": "F 100%", "motion": "stretches In–F antisymmetrically"}, {"frequency_cm-1": 373, "symmetry": "Bg", "relative_intensity": null, "raman_active": true, "kinetic_energy": "F 100%", "motion": "stretches In–F antisymmetrically"}, {"frequency_cm-1": 375, "symmetry": "Ag", "relative_intensity": null, "raman_active": true, "kinetic_energy": "F 100%", "motion": "stretches In–F antisymmetrically"}, {"frequency_cm-1": 412, "symmetry": "Bg", "relative_intensity": null, "raman_active": true, "kinetic_energy": "F 100%", "motion": "stretches In–F antisymmetrically"}, {"frequency_cm-1": 437, "symmetry": "Bu (⊥ b)", "relative_intensity": 34, "raman_active": false, "kinetic_energy": "F 82%, In 17%", "motion": "stretches In–F antisymmetrically"}, {"frequency_cm-1": 438, "symmetry": "Au (∥ b)", "relative_intensity": 96, "raman_active": false, "kinetic_energy": "F 82%, In 17%", "motion": "stretches In–F antisymmetrically"}, {"frequency_cm-1": 444, "symmetry": "Bu (⊥ b)", "relative_intensity": 100, "raman_active": false, "kinetic_energy": "F 82%, In 17%", "motion": "stretches In–F antisymmetrically"}, {"frequency_cm-1": 445, "symmetry": "Au (∥ b)", "relative_intensity": 14, "raman_active": false, "kinetic_energy": "F 82%, In 17%", "motion": "stretches In–F antisymmetrically"}, {"frequency_cm-1": 447, "symmetry": "Bu (⊥ b)", "relative_intensity": 82, "raman_active": false, "kinetic_energy": "F 82%, In 18%", "motion": "stretches In–F antisymmetrically"}, {"frequency_cm-1": 453, "symmetry": "Au (∥ b)", "relative_intensity": 2, "raman_active": false, "kinetic_energy": "F 80%, In 20%", "motion": "stretches In–F antisymmetrically"}, {"frequency_cm-1": 492, "symmetry": "Bg", "relative_intensity": null, "raman_active": true, "kinetic_energy": "F 100%", "motion": "stretches In–F symmetrically"}, {"frequency_cm-1": 493, "symmetry": "Ag", "relative_intensity": null, "raman_active": true, "kinetic_energy": "F 100%", "motion": "stretches In–F symmetrically"}]}, "ground_state": {"method": "r²SCAN", "program": "dft", "energy_above_hull_meV_per_atom": 0, "magnetic_order": "none"}, "notes_on_the_results": {"notes": ["The second strongest line, at 438 cm⁻¹, is 96% as strong as the strongest, so a small error could make them change places.", "The Born charges, as means over directions and each element's atoms, are 1.20 for Rb, 1.21 for K, 2.90 for In and −1.09 for F. A line's dipole needn't follow from the mean Born charges, since their principal values run from −1.45 to −0.87 for F."]}, "run_times": {"this_property": ["r²SCAN DFPT Γ-point phonons, permittivity and Born charges with their ground state (20 atoms, 24 k-points, further k-points of its own for the field's response): 58 s on 16 vCPUs (Intel Xeon)."]}}